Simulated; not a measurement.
{"formula": "BaCaIr2N2", "space_group": "P-4m2", "property": "band gap", "method": {"name": "HSE06, without phonons or spin–orbit coupling, but for the values that name the coupling", "program": "dft", "known_error": "In our tests HSE06 closed several narrow gaps, of up to 0.3 eV, and an optical one of 0.75 eV. A zero can also be false where the real crystal has a lower symmetry."}, "notes": ["The calculation keeps the crystal's symmetry, so it could miss a gap that needs orbitals or charges to order, or atoms to pair."], "structure": {"cell": {"a": 3.75, "c": 7.903}, "sites": [["Ba", "1a", 0, 0, 0], ["Ca", "1d", 0, 0, 0.5], ["Ir", "2f", 0.5, 0.5, 0.2841], ["N", "2g", 0, 0.5, 0.2826]], "relaxed_in": "r²SCAN", "starting_structure": "a calculated one from the Open Quantum Materials Database"}, "values": {"band_gap_eV": 0.0, "band_gap_with_spin_orbit_eV": 0.0}, "ground_state": {"method": "r²SCAN", "program": "dft", "energy_above_hull_meV_per_atom": 7, "band_gap_eV": 0.0, "band_gap_with_spin_orbit_eV": 0.0, "magnetic_order": "none"}, "notes_on_the_results": {"notes": ["When HSE06 is made self-consistent with spin–orbit coupling, there is still no gap."]}, "run_times": {"this_property": ["HSE06 single point with band energies (6 atoms, 128 k-points, bands at 4 k-points): 21 s on 16 vCPUs (AMD EPYC).", "HSE06 single point (6 atoms, 128 k-points): 11 s on 16 vCPUs (AMD EPYC).", "r²SCAN+SOC single point with band energies (6 atoms, 294 k-points, with a search for the band edges over many further k-points): 13 s on 16 vCPUs (AMD EPYC).", "HSE06+SOC single point with band energies (6 atoms, 128 k-points, bands at 3 k-points): 1.8 min on 16 vCPUs (AMD EPYC).", "Together these used 40 vCPU-minutes."]}}